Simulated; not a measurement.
{"material": "amorphous SiO₂/largely crystalline HfO₂ with an oxide layer of 50% Ra and 50% Yb", "family": "dipole layers between amorphous silica and largely crystalline hafnia", "design": {"dopant": "Yb", "codopant": "Ra", "share": 50}, "added_cations_1e14_per_cm2": {"Ra": 3.63, "Yb": 3.63}, "method": "Learned potentials made this structure. NEP89 quenched the two films, and PET-MAD relaxed them, and then, with every mass set to 25 u, melted the middle of the stack at 5000 K, held it at 3200 K for 4.5 ps, cooled it to 1400 K in 9 ps and then to 100 K, and relaxed it. r²SCAN in VASP at 420 eV (PAW, Γ point, dipole correction) then relaxed it for up to 12 steps, towards 0.12 eV/Å. Atoms tagged 0 stayed where the potentials put them, and those tagged 2 moved as one body. A threshold shift is the vacuum step of a blank, which is the same stack with a layer of HfO₂, less this stack's. The learned potential is poor for open 4f shells, so it melted Lu in place of Yb, and only the DFT relaxation tells the two apart. There Yb is trivalent, with its 4f electrons held in the core, so their levels are left out of the gap. Our DFT code has no PAW file of Eu, Gd or Yb with 4f in the core, so VASP calculated these cells. The undoped ones are our DFT code's.", "check_against_measurements": "This method missed its check: for six elements, differences between mean shifts were 0.32 V off, where 0.25 was allowed and predicting no change gives 0.44. That supports a large change's direction, and not its size. The other quantities are unchecked. No measured shift was compared for Ra. No measured shift was compared for Yb.", "limits": "There is no silicon channel, gate metal or fixed charge, and the layer was put at the interface by hand. The potentials have no explicit long-range electrostatics. PET-MAD's energies favour large dipoles more than r²SCAN's do, so it probably exaggerates differences between layers. The slab's free faces can set its gap. The melt's height is fixed by an assumed volume for each oxide, which the added thickness mostly repeats.", "note": "This is one small glass. Its step scatters from glass to glass by 0.6 to 1.2 V, depending on the layer, so only the mean of many is a prediction. A state's shares are of its weight inside VASP's PAW spheres, and another division would give other shares.", "zero_of_the_shifts": "The blank only adds HfO₂ to HfO₂, which should shift nothing, yet its vacuum step lies 0.26 ± 0.05 V from that of the stack with no layer, for an unknown cause. So the zero of these shifts is unsure by about that much, and those from the blank were mostly more negative than the measured ones.", "threshold_shift_of_all_cells_V": {"mean": -0.791, "standard_error": 0.085, "cells": 128, "mean_from_the_stack_with_no_layer": -0.526}, "r2SCAN": {"vacuum_step_hafnia_less_silica_eV": -0.868, "slab_gap_eV": 3.748, "highest_filled_state_shares": {"O": 0.83, "Si": 0.0, "Hf": 0.01, "Yb": 0.13, "Ra": 0.02}, "lowest_empty_state_shares": {"O": 0.27, "Si": 0.02, "Hf": 0.18, "Yb": 0.39, "Ra": 0.15}, "threshold_shift_V": -0.955, "largest_force_left_eV_per_angstrom": 0.343, "dopants": {"Ra": {"effective_coordination_number": 5.25, "oxygen_bond_angstrom": 2.771, "share_of_its_oxygens_on_Si": 0.38, "share_of_its_oxygens_on_Hf": 0.56}, "Yb": {"effective_coordination_number": 4.64, "oxygen_bond_angstrom": 2.157, "share_of_its_oxygens_on_Si": 0.73, "share_of_its_oxygens_on_Hf": 0.13}}, "Si_O_Si_bridges": 42, "oxygens_on_one_Si": 12, "O_O_bonds": 0}, "structure_from_the_learned_potentials": {"cell_angstrom": [10.5, 10.5, 30.0], "elements": "O O Si O O O O O O Si Si Si Si O O Si O Si O O O Si Si O O Si O O Si O O O O Si O Si Si O O Si O O O O O O O O Si O O O Si O O O O Si Si Si Si O Si Si O O O O O Si O O Hf O O Hf O Hf Hf O O O Hf Hf O O Hf O Hf O Hf O O O Hf O Hf O O O O O Hf O O O O O O O O O O O O O O O O Hf O O Hf Hf O O O Hf O O Hf Hf O O O Hf O O Hf Hf O Hf Hf Hf Yb O Yb Yb Ra O O Ra O O Ra O O Ra Yb O O O", "tags": "110010010100100011101110111010101001111001101001011001010110000100111010212121212121211122222212111112212222111211112111111211222211222212212122111111111111111111", "positions_angstrom": [[2.905, 2.866, 12.824], [4.312, 8.549, 10.075], [0.344, 5.976, 6.392], [9.718, 9.804, 5.581], [4.521, 3.142, 10.849], [4.152, 6.838, 8.079], [7.251, 0.693, 5.465], [8.434, 3.429, 12.338], [0.529, 8.757, 7.699], [7.305, 10.126, 11.5], [0.458, 9.596, 9.071], [3.5, 6.407, 6.652], [4.462, 2.89, 12.446], [6.832, 5.11, 6.942], [0.654, 3.058, 8.124], [5.507, 4.121, 6.81], [6.973, 10.308, 9.941], [9.058, 8.087, 10.991], [8.142, 5.349, 9.398], [6.113, 8.684, 8.085], [1.55, 2.632, 10.536], [5.626, 3.796, 9.858], [7.31, 6.042, 10.579], [4.323, 5.068, 6.195], [9.903, 6.897, 11.567], [2.99, 8.906, 10.961], [5.466, 3.874, 13.256], [5.189, 3.599, 8.318], [0.486, 2.118, 9.42], [5.562, 2.706, 5.938], [5.789, 5.383, 10.356], [8.28, 10.356, 7.668], [5.114, 1.453, 12.921], [6.818, 10.139, 8.351], [4.544, 0.043, 5.549], [7.973, 2.016, 16.26], [1.696, 3.529, 11.902], [6.021, 9.631, 12.344], [9.683, 9.076, 9.869], [5.759, 1.071, 6.102], [3.595, 9.379, 7.699], [1.046, 6.606, 13.73], [7.002, 2.977, 10.124], [9.48, 6.137, 7.322], [2.064, 5.108, 11.68], [8.721, 3.647, 7.672], [3.735, 7.748, 5.69], [1.74, 9.285, 10.041], [0.486, 8.895, 6.065], [9.53, 2.189, 10.14], [7.58, 7.619, 10.34], [1.92, 6.02, 6.87], [4.563, 8.34, 8.503], [7.742, 1.159, 11.878], [1.916, 9.595, 5.62], [3.6, 5.966, 13.698], [0.292, 7.362, 5.496], [2.331, 6.335, 12.781], [4.669, 10.334, 12.945], [8.717, 0.44, 6.197], [3.476, 9.358, 6.071], [0.119, 4.393, 5.913], [10.071, 3.192, 6.908], [8.253, 2.512, 11.034], [9.642, 1.796, 6.195], [0.574, 0.648, 8.695], [2.714, 7.636, 11.89], [2.951, 1.567, 16.939], [3.437, 10.165, 11.9], [8.234, 5.179, 7.809], [8.504, 9.204, 12.076], [5.866, 0.78, 7.698], [6.485, 5.991, 23.008], [8.146, 0.97, 15.008], [4.736, 7.104, 22.717], [6.456, 7.14, 19.107], [6.484, 4.618, 24.48], [4.719, 4.298, 20.36], [1.238, 3.327, 24.108], [2.859, 6.577, 16.892], [2.987, 4.618, 24.479], [8.218, 8.364, 18.762], [8.236, 8.578, 24.104], [2.934, 1.763, 18.856], [1.239, 9.833, 22.522], [2.936, 5.697, 20.76], [8.216, 4.63, 20.449], [9.997, 5.763, 20.849], [2.985, 5.991, 23.006], [2.986, 9.868, 24.48], [9.986, 0.744, 23.004], [9.986, 4.621, 24.481], [2.986, 2.177, 24.535], [6.486, 7.427, 24.533], [1.12, 9.69, 20.421], [1.238, 4.582, 22.525], [9.967, 7.128, 19.004], [1.048, 5.613, 18.761], [6.449, 5.74, 20.893], [6.419, 0.53, 20.862], [6.512, 8.525, 20.601], [8.234, 4.582, 22.526], [8.236, 3.327, 24.108], [9.931, 8.51, 20.564], [9.986, 2.179, 24.532], [2.985, 7.427, 24.531], [4.736, 1.856, 22.718], [9.986, 7.43, 24.532], [1.215, 2.935, 18.696], [6.714, 3.281, 20.169], [7.567, 5.792, 12.143], [8.234, 9.832, 22.52], [8.22, 0.702, 19.042], [10.035, 0.534, 20.849], [1.133, 0.389, 18.796], [4.721, 0.339, 18.838], [8.236, 7.107, 22.717], [4.82, 5.632, 18.854], [1.512, 8.131, 19.221], [6.305, 1.634, 19.055], [2.956, 0.215, 20.79], [9.752, 3.263, 20.242], [10.058, 1.689, 19.025], [6.486, 0.742, 23.008], [6.667, 1.582, 17.109], [2.933, 3.194, 20.524], [9.985, 9.87, 24.474], [1.237, 8.578, 24.104], [4.736, 9.829, 22.523], [1.238, 1.859, 22.718], [8.234, 9.658, 20.373], [1.174, 4.313, 20.312], [4.737, 4.58, 22.523], [6.487, 2.177, 24.534], [6.487, 9.868, 24.479], [4.737, 8.575, 24.107], [9.353, 2.148, 17.134], [8.236, 1.858, 22.717], [2.986, 0.742, 23.009], [2.898, 6.676, 18.893], [1.236, 7.107, 22.716], [4.799, 9.679, 20.489], [9.985, 5.993, 23.009], [4.737, 3.326, 24.106], [9.71, 5.271, 13.074], [5.947, 7.725, 17.326], [5.625, 6.08, 13.058], [0.939, 6.36, 15.879], [0.951, 2.599, 15.452], [7.527, 3.391, 15.492], [6.466, 6.56, 14.76], [3.763, 9.382, 16.673], [8.174, 5.839, 18.841], [0.428, 3.49, 12.848], [5.242, 4.91, 16.3], [4.216, 8.124, 19.443], [10.22, 4.87, 15.19], [7.855, 8.514, 15.811], [7.161, 2.387, 13.686], [4.456, 9.814, 14.396], [10.177, 7.524, 17.034], [4.683, 2.923, 18.779]]}, "structure_after_r2SCAN": {"cell_angstrom": [10.5, 10.5, 30.0], "elements": "O O Si O O O O O O Si Si Si Si O O Si O Si O O O Si Si O O Si O O Si O O O O Si O Si Si O O Si O O O O O O O O Si O O O Si O O O O Si Si Si Si O Si Si O O O O O Si O O Hf O O Hf O Hf Hf O O O Hf Hf O O Hf O Hf O Hf O O O Hf O Hf O O O O O Hf O O O O O O O O O O O O O O O O Hf O O Hf Hf O O O Hf O O Hf Hf O O O Hf O O Hf Hf O Hf Hf Hf Yb O Yb Yb Ra O O Ra O O Ra O O Ra Yb O O O", "tags": "110010010100100011101110111010101001111001101001011001010110000100111010212121212121211122222212111112212222111211112111111211222211222212212122111111111111111111", "positions_angstrom": [[2.724, 2.923, 12.812], [4.253, 8.509, 10.088], [0.344, 5.976, 6.392], [9.718, 9.804, 5.581], [4.311, 3.149, 10.727], [4.152, 6.838, 8.079], [7.251, 0.693, 5.465], [8.291, 3.556, 12.191], [0.529, 8.757, 7.699], [7.199, 10.204, 11.525], [0.458, 9.596, 9.071], [3.5, 6.407, 6.652], [4.241, 2.95, 12.333], [6.832, 5.11, 6.942], [0.654, 3.058, 8.124], [5.507, 4.121, 6.81], [6.905, 10.367, 9.946], [8.943, 8.146, 10.903], [8.098, 5.327, 9.405], [6.113, 8.684, 8.085], [1.351, 2.644, 10.606], [5.523, 3.787, 9.863], [7.224, 6.07, 10.548], [4.323, 5.068, 6.195], [9.801, 6.956, 11.453], [2.929, 8.864, 10.995], [5.235, 4.023, 13.005], [5.189, 3.599, 8.318], [0.394, 2.112, 9.418], [5.562, 2.706, 5.938], [5.72, 5.378, 10.301], [8.28, 10.356, 7.668], [4.942, 1.552, 12.866], [6.818, 10.139, 8.351], [4.544, 0.043, 5.549], [6.907, 2.244, 16.32], [1.416, 3.489, 12.015], [5.905, 9.732, 12.362], [9.628, 9.151, 9.83], [5.759, 1.071, 6.102], [3.595, 9.379, 7.699], [0.756, 6.674, 13.823], [6.856, 2.911, 10.12], [9.48, 6.137, 7.322], [1.567, 5.121, 11.811], [8.721, 3.647, 7.672], [3.735, 7.748, 5.69], [1.711, 9.257, 10.043], [0.486, 8.895, 6.065], [9.386, 2.134, 10.054], [7.497, 7.636, 10.217], [1.92, 6.02, 6.87], [4.563, 8.34, 8.503], [7.656, 1.22, 11.954], [1.916, 9.595, 5.62], [3.33, 5.909, 13.673], [0.292, 7.362, 5.496], [2.025, 6.359, 12.86], [4.561, 10.422, 13.008], [8.717, 0.44, 6.197], [3.476, 9.358, 6.071], [0.119, 4.393, 5.913], [10.071, 3.192, 6.908], [8.146, 2.501, 10.998], [9.642, 1.796, 6.195], [0.574, 0.648, 8.695], [2.58, 7.585, 11.907], [1.736, 1.517, 17.006], [3.338, 10.108, 11.969], [8.234, 5.179, 7.809], [8.383, 9.225, 12.014], [5.866, 0.78, 7.698], [5.233, 6.082, 22.986], [7.413, 1.248, 15.115], [3.484, 7.196, 22.695], [5.242, 7.224, 19.092], [5.232, 4.709, 24.458], [3.506, 4.37, 20.339], [-0.014, 3.418, 24.086], [1.771, 6.815, 16.911], [1.735, 4.71, 24.457], [7.011, 8.436, 18.777], [6.984, 8.669, 24.082], [1.715, 1.793, 18.898], [-0.013, 9.924, 22.5], [1.713, 5.799, 20.769], [6.999, 4.717, 20.44], [8.771, 5.882, 20.831], [1.733, 6.082, 22.984], [1.734, 9.959, 24.458], [8.734, 0.836, 22.982], [8.734, 4.712, 24.459], [1.734, 2.268, 24.513], [5.234, 7.518, 24.511], [-0.125, 9.77, 20.409], [-0.014, 4.673, 22.503], [8.759, 7.206, 19.01], [-0.104, 5.684, 18.724], [5.228, 5.835, 20.887], [5.169, 0.648, 20.854], [5.287, 8.641, 20.573], [6.982, 4.674, 22.504], [6.984, 3.418, 24.086], [8.694, 8.619, 20.546], [8.734, 2.27, 24.51], [1.733, 7.518, 24.509], [3.484, 1.947, 22.696], [8.734, 7.521, 24.51], [0.032, 2.984, 18.776], [5.518, 3.383, 20.111], [7.399, 5.936, 12.14], [6.982, 9.923, 22.498], [7.006, 0.784, 19.047], [8.78, 0.622, 20.881], [-0.167, 0.457, 18.811], [3.577, 0.382, 18.792], [6.984, 7.198, 22.695], [3.594, 5.69, 18.848], [0.315, 8.179, 19.314], [5.096, 1.728, 19.008], [1.729, 0.312, 20.743], [8.561, 3.387, 20.317], [8.836, 1.81, 19.102], [5.234, 0.833, 22.986], [5.556, 1.787, 17.08], [1.726, 3.303, 20.563], [8.733, 9.962, 24.452], [-0.015, 8.669, 24.082], [3.484, 9.92, 22.501], [-0.014, 1.95, 22.696], [7.007, 9.75, 20.361], [-0.012, 4.413, 20.308], [3.485, 4.671, 22.501], [5.235, 2.268, 24.512], [5.235, 9.96, 24.457], [3.484, 8.666, 24.085], [8.173, 2.44, 17.322], [6.984, 1.949, 22.695], [1.734, 0.833, 22.987], [1.738, 6.781, 18.894], [-0.016, 7.198, 22.694], [3.586, 9.778, 20.458], [8.733, 6.084, 22.987], [3.485, 3.417, 24.084], [9.554, 5.3, 12.894], [4.805, 7.736, 17.292], [5.341, 6.229, 12.948], [-0.073, 6.454, 15.944], [-0.186, 2.457, 15.52], [6.556, 3.591, 15.492], [6.008, 6.686, 14.685], [2.805, 9.487, 16.53], [6.958, 5.917, 18.844], [0.168, 3.334, 12.967], [4.361, 5.196, 16.169], [3.055, 8.211, 19.405], [9.47, 4.918, 14.94], [6.806, 8.814, 15.916], [6.871, 2.737, 13.63], [4.36, 9.953, 14.485], [9.036, 7.535, 17.062], [3.441, 2.949, 18.828]]}, "run_times": ["melt and quench of 2 cells with the learned potential PET-MAD, 64 runs (162 atoms): 2,057 to 6,083 s each on 4 vCPUs (AMD EPYC, Intel Xeon).", "r²SCAN relaxation in VASP, 128 runs (162 atoms): 1,213 to 7,098 s each on 16 vCPUs (AMD EPYC, Intel Xeon).", "HSE06 single point in VASP, 4 runs (162 atoms): 1,849 to 2,240 s each on 16 vCPUs (AMD EPYC, Intel Xeon)."]}